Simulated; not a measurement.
{"formula": "Ba2Cu2AsP", "space_group": "P-6m2", "property": "band gap", "method": {"name": "HSE06, without phonons or spin–orbit coupling", "program": "dft", "known_error": "In our tests HSE06 closed several narrow gaps, of up to 0.3 eV, and an optical one of 0.75 eV. A zero can also be false where the real crystal has a lower symmetry."}, "structure": {"cell": {"a": 4.264, "c": 9.234}, "sites": [["Ba", "2g", 0, 0, 0.246], ["Cu", "1c", "1/3", "2/3", 0], ["Cu", "1f", "2/3", "1/3", 0.5], ["As", "1d", "1/3", "2/3", 0.5], ["P", "1e", "2/3", "1/3", 0]], "relaxed_in": "r²SCAN", "starting_structure": "a calculated one from the Open Quantum Materials Database"}, "values": {"band_gap_eV": 0.0}, "ground_state": {"method": "r²SCAN", "program": "dft", "energy_above_hull_meV_per_atom": 6, "band_gap_eV": 0.0, "magnetic_order": "none"}, "notes_on_the_results": {"notes": ["The bands touch, cross or nearly do, so any gap is under 0.05 eV.", "The band edges aren't followed once the gap has closed, so how far the bands overlap or have crossed is unknown."]}, "run_times": {"this_property": ["HSE06 single point with band energies (6 atoms, 147 k-points, bands at 2 k-points): 34 s on 16 vCPUs (AMD EPYC)."]}}